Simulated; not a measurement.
{"material": "amorphous Ti₈₁Ta₁₉ oxide", "family": "optical oxide films and glasses", "design": {"base": "Ti", "second": "Ta", "second_percent": 19, "third": null, "third_percent": 0, "fourth": null, "fourth_percent": 0}, "nominal_atomic_percent": {"O": 67.69, "Ta": 6.14, "Ti": 26.17}, "method": "The learned potential PET-MAD-S 1.6 cooled 6 melts of about 99 atoms (starting temperature 3000 to 3300 K) at 67 to 73 K/ps, with its pressure corrected to DFT's, to 45% of their starting temperature, and then to 300 K in a few ps. r²SCAN+rVV10 then relaxed each glass's atoms and volume at 0 K. Springs kept the hot anions from pairing. So fast a quench leaves more disorder than a real glass has, and the composition may really crystallise or unmix. VASP then calculated the cells in r²SCAN+rVV10 at one k-point, without spin. A cell counts as relaxed if no force is over 0.15 eV/Å. A learned potential proposes how the ions follow a strain or a field, and directions in which it slides are pinned. That can leave one cell's modulus a fifth too high. The moduli are Voigt's averages, an upper bound. Neighbours are counted within 1.32 times the cation's usual distance to its three nearest anions, and their means are over the cations. The mean bond length averages each kind of bond's median. The formation energy is from the elements' crystals and molecules, whose runs had their own cutoff and k-meshes, with no correction. The electrons' responses are plain r²SCAN's. The spectrum is of independent electrons on a finer mesh, with the empty bands raised by HSE06's shift. Tauc's line is fitted where α is 30,000 to 200,000 per cm, and no gap is given where it ends well below the cells' lowest transitions. The index is at 633 nm, from ε∞ in a finite field, with that spectrum's dispersion.", "check_against_measurements": {"summary": "Against measurements on dense films and bulk glasses of oxides and oxynitrides, this method's mean error, and its root-mean-square error in a change, were: density 1% low and 5% (45 cases); Young's modulus 18% low and 21% (29 cases); index 1% high and 3% (34 cases); dielectric constant κ 3% low and 37% (76 cases); Tauc gap 13% low and 23% (31 cases, and 1 with no value). Over amorphous materials of all sorts, they were 1% high and 2% for 50 bond lengths, and 1% high and 13% for 53 coordination numbers. No formation energy or thermal conductivity was compared.", "properties": {"density": {"bar": "met", "least_change_taken_as_resolved": "12%"}, "Young's modulus": {"bar": "missed, with an error in a change of 21% (23% among films), against a bar of 11% and 64% for predicting no change", "least_change_taken_as_resolved": "26%"}, "refractive index": {"bar": "missed, with an error in a change of 4.1% among films, against a bar of 3.5% and 19% for predicting no change", "least_change_taken_as_resolved": "7%"}, "dielectric constant κ": {"bar": "missed, with an error in a change of 37% (45% among films), against a bar of 15% and 90% for predicting no change", "least_change_taken_as_resolved": "57%"}, "Tauc gap": {"bar": "missed, with an error in a change of 23%, against a bar of 9% and 39% for predicting no change", "least_change_taken_as_resolved": "26%"}, "mean bond length": {"bar": "missed, with an error in a change of 2.7% among films, against a bar of 2% and 22% for predicting no change", "least_change_taken_as_resolved": "4%"}, "mean coordination number": {"bar": "missed, with an error in a change of 13% (15% among films), against a bar of 10% and 69% for predicting no change", "least_change_taken_as_resolved": "17%"}}}, "density_g_per_cm3": {"mean": 4.907, "standard_error": 0.058, "cells": 6}, "youngs_modulus_gpa": {"mean": 119.669, "standard_error": 4.551, "cells": 6}, "refractive_index": {"mean": 2.403, "standard_error": 0.019, "cells": 4}, "static_dielectric_constant": {"mean": 30.668, "standard_error": 1.532, "cells": 4}, "tauc_gap_ev": {"mean": 3.995, "standard_error": 0.017, "cells": 4}, "mean_coordination": {"mean": 5.729, "standard_error": 0.06, "cells": 6}, "mean_bond_length_angstrom": {"mean": 1.95, "standard_error": 0.006, "cells": 6}, "formation_energy_ev_per_atom": {"mean": -3.236, "standard_error": 0.005, "cells": 6}, "reuss_lower_bound_on_youngs_modulus_gpa": 102.571, "neighbours": {"O": {"Ta": {"number": 0.537, "median_distance_angstrom": 1.978}, "Ti": {"number": 2.199, "median_distance_angstrom": 1.944}}, "Ta": {"O": {"number": 6.0, "median_distance_angstrom": 1.978}}, "Ti": {"O": {"number": 5.667, "median_distance_angstrom": 1.944}}}, "spectrum": {"note": "Near and below the gap it includes the defect states that so fast a quench leaves.", "photon_energy_ev": [3.0, 3.5, 4.0, 4.5, 5.0, 5.5, 6.0, 6.5, 7.0], "epsilon_2": [0.0, 0.0, 0.028, 1.295, 4.385, 6.815, 7.14, 6.667, 6.364]}, "notes_on_the_results": {"remarks": ["HSE06's highest filled and lowest empty levels at Γ, which may be a defect's, lie 4.03, 3.92, 4.08, 4.17 eV apart in the cells. It puts the six levels on each side of the gap 1.18 eV further apart, on average, than r²SCAN does.", "Tauc's line is fitted to the cells' mean r²SCAN spectrum of independent electrons, raised by that much, where α is 30,000 to 200,000 cm⁻¹. α first reaches 10,000 cm⁻¹ at 4.15 eV and 100,000 cm⁻¹ at 4.55 eV.", "The cells' own indices are 2.413, 2.439, 2.411, 2.350, and those cells' mean density is 4.976 g/cm³."]}, "run_times": ["melt and quench on the learned potential PET-MAD-S 1.6 (with VASP's single points, to correct its pressure), 6 runs (99 atoms): 4,064 to 7,987 s each on 4 vCPUs (AMD EPYC, Intel Xeon).", "r²SCAN+rVV10 relaxation in VASP, 6 runs (99 atoms): 562 to 6,571 s each on 16 vCPUs (AMD EPYC, Intel Xeon).", "r²SCAN response to a field in VASP, 4 runs (99 atoms): 1,022 to 2,225 s each on 16 vCPUs (AMD EPYC, Intel Xeon).", "r²SCAN+rVV10 force constants in VASP, 4 runs (99 atoms): 730 to 1,206 s each on 16 vCPUs (AMD EPYC).", "r²SCAN+rVV10 elastic constants in VASP, 6 runs (99 atoms): 985 to 3,644 s each on 16 vCPUs (AMD EPYC).", "HSE06 levels in VASP, 4 runs (99 atoms): 293 to 501 s each on 16 vCPUs (AMD EPYC).", "r²SCAN optical spectrum in VASP, 4 runs (99 atoms): 686 to 1,109 s each on 16 vCPUs (AMD EPYC)."]}